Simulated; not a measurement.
{"formula": "YWB4", "space_group": "Pbam", "property": "Seebeck coefficient against doping and temperature", "of": {"carriers": "holes"}, "method": {"name": "Boltzmann equation at a constant relaxation time, on HSE06's bands with spin–orbit coupling, as our own script fitted them to its levels and r²SCAN's", "program": "The DFT code and BoltzTraP2 26.3.1", "known_error": "In our tests on 16 doped crystals with gaps under 1 eV in r²SCAN, it missed 66 measured coefficients by 20 μV/K in the median, and nine in ten by under 70. Our checks add no k-points between the lines that a note describes, so a value can occasionally be off by several times what they show, above all where many bands cross near an edge, as in a supercell."}, "notes": ["Each mass is that of one parabolic band with as many holes and the same conductivity or Seebeck coefficient. Those are of the holes alone, and count the undoped crystal's own among them.", "While one sign of carrier conducts, the coefficient depends on how the relaxation time changes with energy, and not on its length. The second set of values has scattering in proportion to the density of states, which in doped crystals missed measurements by more, nearly always falling short, and sometimes had the wrong sign.", "The highest power factor is sought among the dopings of 10¹⁷ to 10²¹ per cm³ that give the coefficient the carriers' own sign, and leave the Fermi level within 0.5 eV of the gap.", "Doping only moves the Fermi level in the static crystal's bands, which is crude at 10²¹ per cm³. Phonon drag and polarons are left out, and whether the crystal can be so doped or so heated isn't calculated.", "The remaining notes are on the crystal's structure and ground state.", "In an intermetallic compound, boride, carbide or silicide of a transition metal, the gap in r²SCAN can be too wide as well as too narrow."], "caution": "Some of these results are doubtful; see the notes after them.", "values": {"net_doping_per_cm3": [1e+18, 1e+19, 1e+20, 1e+21], "seebeck_coefficient_microvolt_per_K": {"300 K": [529, 333, 148, 30], "600 K": [97, 368, 217, 70], "900 K": [-40, 54, 245, 111]}, "seebeck_coefficient_with_scattering_by_density_of_states_microvolt_per_K": {"300 K": [477, 283, 114, 6], "600 K": [197, 340, 176, 15], "900 K": [58, 127, 203, 43]}, "seebeck_coefficient_by_axis_microvolt_per_K": {"a": {"300 K": [519, 324, 150, 41], "600 K": [-182, 314, 227, 87], "900 K": [-227, -145, 225, 128]}, "b": {"300 K": [513, 317, 132, 57], "600 K": [-367, 210, 223, 146], "900 K": [-328, -273, 210, 210]}, "c": {"300 K": [532, 335, 149, 27], "600 K": [262, 386, 215, 62], "900 K": [104, 179, 251, 100]}}, "conductivity_over_relaxation_time_1e18_per_ohm_m_s": {"300 K": [0.063, 0.63, 6.0, 38], "600 K": [0.22, 0.58, 5.2, 35], "900 K": [1.5, 1.6, 4.4, 29]}, "conductivity_over_relaxation_time_by_axis_1e18_per_ohm_m_s": {"a": {"300 K": [0.025, 0.25, 2.3, 18], "600 K": [0.14, 0.24, 2.1, 16], "900 K": [1.1, 1.0, 1.9, 14]}, "b": {"300 K": [0.0082, 0.081, 0.72, 4.5], "600 K": [0.074, 0.08, 0.6, 5.0], "900 K": [0.64, 0.54, 0.66, 5.4]}, "c": {"300 K": [0.16, 1.6, 15, 91], "600 K": [0.45, 1.4, 13, 82], "900 K": [2.8, 3.1, 11, 68]}}, "undoped_seebeck_coefficient_microvolt_per_K": {"300 K": 33, "600 K": -22, "900 K": -51}, "undoped_seebeck_coefficient_with_scattering_by_density_of_states_microvolt_per_K": {"300 K": 184, "600 K": 104, "900 K": 49}, "undoped_seebeck_coefficient_by_axis_microvolt_per_K": {"a": {"300 K": -394, "600 K": -288, "900 K": -235}, "b": {"300 K": -659, "600 K": -431, "900 K": -333}, "c": {"300 K": 338, "600 K": 169, "900 K": 94}}, "undoped_conductivity_over_relaxation_time_1e18_per_ohm_m_s": {"300 K": 0.0011, "600 K": 0.21, "900 K": 1.5}, "undoped_conductivity_over_relaxation_time_by_axis_1e18_per_ohm_m_s": {"a": {"300 K": 0.00071, "600 K": 0.15, "900 K": 1.2}, "b": {"300 K": 0.00045, "600 K": 0.087, "900 K": 0.65}, "c": {"300 K": 0.002, "600 K": 0.4, "900 K": 2.8}}, "undoped_carriers_of_each_sign_per_cm3": {"300 K": 8900000000000000.0, "600 K": 2e+18, "900 K": 1.7e+19}, "fermi_level_below_the_valence_band_top_eV": {"300 K": [-0.09, -0.03, 0.05, 0.25], "600 K": [-0.2, -0.12, 0.01, 0.22], "900 K": [-0.2, -0.18, -0.06, 0.18]}, "conductivity_mass_in_electron_masses": {"300 K": [0.45, 0.45, 0.47, 0.75], "600 K": [0.52, 0.52, 0.54, 0.82], "900 K": [0.65, 0.66, 0.68, 0.97]}, "seebeck_mass_in_electron_masses": {"300 K": [1.3, 1.3, 1.3, 1.0], "600 K": [1.2, 1.2, 1.2, 1.2], "900 K": [1.3, 1.3, 1.3, 1.4]}, "highest_power_factor_over_relaxation_time_1e10_W_per_m_K2_s": {"300 K": 13, "600 K": 26, "900 K": 39}, "doping_at_that_power_factor_per_cm3": {"300 K": 9e+19, "600 K": 2e+20, "900 K": 4e+20}, "seebeck_coefficient_at_that_power_factor_microvolt_per_K": {"300 K": 157, "600 K": 168, "900 K": 157}, "gap_of_these_bands_eV": 0.44}, "structure": {"cell": {"a": 6.03, "b": 11.653, "c": 3.62}, "sites": [["Y", "4g", 0.1272, 0.1494, 0], ["W", "4g", 0.1297, 0.4161, 0], ["B", "4h", 0.024, 0.693, 0.5], ["B", "4h", 0.1136, 0.5472, 0.5], ["B", "4h", 0.1341, 0.9681, 0.5], ["B", "4h", 0.214, 0.8139, 0.5]], "relaxed_in": "r²SCAN", "starting_structure": "a calculated one from the Materials Project"}, "ground_state": {"method": "r²SCAN", "program": "dft", "energy_above_hull_meV_per_atom": 0, "magnetic_order": "none"}, "notes_on_the_results": {"notes": ["The bands are r²SCAN's, corrected by a fit to HSE06's own levels at 51 k-points. Near the edges the fit misses a point that is left out of it by about 8 meV, on average.", "The bands have a gap of 0.44 eV. HSE06 was made self-consistent on a thin k-mesh, which can widen a narrow gap by about 0.05 eV.", "Within 0.3 eV of their top, the valence bands have maxima at a point near k = (0.45, 0, 0) (2 valleys). Here k is in the reciprocal axes of the conventional cell. Valleys with a barrier of under 15 meV between them count as one. Where two bands cross, the interpolation can make the crossing look like a valley.", "The sums count the calculated bands' states within 1.2 eV of the band edges, with BoltzTraP2's limit on the Fermi function's argument (fd._FD_XMAX) set to 60. For the second set, our script finds the mean squared velocity at each energy in bins of 0.005 meV, on up to eight randomly shifted k-meshes.", "BoltzTraP2 interpolated the bands from 722 k-points that symmetry leaves distinct, and misses further points near the edges by about 1 meV. The crystal's lattice planes lie up to 11.7 Å apart, so each k-point near a band edge was put on a line of 12 across the zone, at right angles to those planes. As a check, the sums were repeated with lines of half as many, and with a Fourier series that is smoother from one line to the next, each time with other random shifts. That changes the given tables of Seebeck coefficients and conductivities by 2% or less, with a coefficient's size taken as at least 86 μV/K and at most 500.", "The undoped crystal's own electrons and holes change the coefficient by 10 μV/K or more up to 10¹⁹ per cm³ at 600 K and up to 10²⁰ at 900 K, and the second set's often at heavier doping and lower temperature too. Those values, of which some even have their sign reversed, hang on the gap, and on giving electrons and holes the same relaxation time.", "The undoped values hang on the gap, and the coefficient above all on the assumption that electrons and holes have the same relaxation time. At 600 and 900 K the two sets disagree even in its sign, so the bands alone don't settle it. At 300 K they hold only for a perfect crystal, since a real one's defects can outnumber so few carriers.", "The values without an axis are for grains of all orientations side by side. It can conduct under 5% as well along b as it does at best, so the coefficient there is of little use, and a few carriers of the other sign can set it."]}, "run_times": {"this_property": ["r²SCAN+SOC single point with band energies, 13 runs (24 atoms, 72 k-points): from 17 s (bands at 10 k-points) to 3.1 min (bands at 94 k-points) on 16 vCPUs, summing to 12 min.", "Gaussian-process model of a hybrid's correction to the bands, 4 runs: 2 to 3 s each on 4 vCPUs (AMD EPYC), summing to 9 s.", "HSE06+SOC single point with band energies, 4 runs (24 atoms, 20 k-points, light settings): from 2.2 min (bands at 9 k-points) to 3.0 min (bands at 12 k-points) on 16 vCPUs (AMD EPYC), summing to 10 min.", "BoltzTraP2, band interpolation and Boltzmann transport, 3 runs (24 atoms, 12 bands): from 39 s to 66 s (both of those: 722 irreducible k-points) on 4 vCPUs (AMD EPYC), summing to 2.7 min.", "BoltzTraP2, band interpolation and search for valleys (24 atoms, 12 bands, 446 irreducible k-points): 30 s on 4 vCPUs (AMD EPYC).", "Together these used 6.3 vCPU-hours."]}}